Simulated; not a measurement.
{"subject": "Diffusion of Ti along the coherent interface of W(001) with TiN(001)", "series": ["Solutes and the host's own atoms diffusing along the coherent interface of W(001) with TiN(001), in which the moving element changes", "Diffusion of Ti along interfaces of W (bcc), in which the liner or cap changes"], "method": "Plane-wave PAW r²SCAN, at a cutoff of 510 eV, with no spin–orbit coupling, zero-point energy, tunnelling or entropy. The periodic cell has 136 sites and one defect, 9.0 Å from its images. Its size is fixed, as are the atoms at its second interface, 15.0 Å away through the W and 8.7 Å on the other side. The perfect crystal's cell has 128 sites, and meshes that are about as dense. A learned potential proposed the defect's forms and the hops between them, some of several atoms at once, from 4.5 Å into the W, where heights are negative, to 1.0 Å beyond the interface. The guest wasn't tried on the sites of the TiN or inside that, where it may lie lower. An optimiser of ours then relaxed on r²SCAN's forces the forms that might be lowest, and the forms and saddles of the lowest routes, aiming at 0.03 eV/Å, on 5 k-points and with a Gaussian smearing of 0.25 eV. Those runs had no spin. It passed by those of the host's hops that the potential, corrected by the case's DFT results, put about 0.3 eV or more under their route's top. Hops in which atoms pass from site to site in a ring round the cell were left out. Each relaxed hop was traced from end to end, in steps that move no atom by more than about 1 Å, so a short one may have no points but its ends and its top. No frequencies were calculated. Each energy is a single point on 32 k-points, with a search for lower electronic states, extrapolated from a smearing of 0.15 eV. There the program solves a few k-points and interpolates to the rest, and the search's trials take a coarser mesh. The other methods are such single points on r²SCAN's deciding structures, on 32 k-points, scaled to their own volume of W: PBEsol (480 eV, lengths × 0.9952) and RPBE (480 eV, lengths × 1.0091). Lengths, charges and moments are r²SCAN's. A route is a chain of hops that carries Ti on without end, at least partly along the named direction, and its migration barrier is its highest point over that defect's lowest form. A guest and its vacancy or extra atom travel together, within about half the cell's width, so routes on which they part are left out. Each activation energy counts from the lowest state in its own cell, so where the interface binds the mover it can have a higher one than the crystal and still carry more. An activation energy adds the cost of forming that defect from the lowest state of Ti in the same cell, with the host's atoms taken from or given to the perfect crystal.", "known_errors": "In random cases without a gap, a second search, twice as hard and on another potential, changed the easiest direction's value by 0.03 eV on average (2% of the mean value), and by over 0.1 eV in 4 of 32, and the other direction's by 0.02 eV on average (1% of the mean value), and by over 0.1 eV in 3 of 32. In tests, mostly of metals' grain boundaries, a new search in a cell of about twice the area changed the easiest direction's value by 0.15 eV on average (8% of the mean value), and by over 0.1 eV in 7 of 12, and the other direction's by 0.13 eV on average (6% of the mean value), and by over 0.1 eV in 3 of 11. One ordered boundary or interface at 0 K isn't a real one, which is more disordered and has many routes.", "lab_check": "This sort missed its lab check, of activation energies along wires' interfaces. Differences between liners or caps were off by 0.39 eV, or 128% of their measured size. Real liners and caps are often amorphous, and ours are crystals.", "clean_interface": {"method": "r²SCAN", "surface_cells_of_wire_and_partner": [1, 1], "angle_between_their_shortest_lattice_vectors_deg": 0.0, "wire_strain_percent": 0, "partner_principal_strains_percent": [5.9, 5.9], "wire_thickness_A": 15.0, "partner_thickness_A": 8.7, "wire_atoms_in_a_full_layer": 8, "wire_atoms_added_at_the_interface": 0, "wires_outer_layers": [{"atoms": 8, "spacing_from_the_partners_first_layer_A": 1.96}], "pairs_across_the_interface": {"W-N": {"shortest_A": 2.02, "within_2.8_A": {"pairs_per_nm2": 10.0, "mean_A": 2.02}}, "W-Ti": {"shortest_A": 2.93, "within_3.86_A": {"pairs_per_nm2": 49.8, "mean_A": 3.03}}}, "work_of_separation_J_m2": 5.52, "work_of_parting_one_layer_within_the_wire_J_m2": 8.36, "found_by": "learned potentials' searches over translations and the number of the wire's atoms, with the lowest forms relaxed in r²SCAN. The orientation and termination were chosen, and the interface was kept sharp."}, "in_the_perfect_crystal": [{"defect": "Ti on a site", "searched": {"PET-MAD": {"starts": 5, "forms": 1}, "r²SCAN": {"forms": 1}}, "forms": [{"form": "A", "Ti": {"neighbours_A": {"W": [2.75, 2.75, 2.75, 2.75, 2.75, 2.75, 2.75, 2.75, 3.16, 3.16, 3.16, 3.16, 3.16, 3.16]}, "next_atom_beyond_those_A": 4.48, "Voronoi_volume_A3": 16.0, "from_the_nearest_W_site_A": 0.0, "Bader_charge_e": 1.28}, "over_the_lowest_form_eV": {"r²SCAN": 0.0}}], "lowest_form_over_the_lowest_state_of_Ti_here_eV": {"r²SCAN": 0.0, "PBEsol": 0.0, "RPBE": 0.0}}, {"defect": "Ti in place of W, with one W vacancy", "searched": {"PET-MAD": {"starts": 25, "forms": 5, "paths": 15}, "r²SCAN": {"forms": 4, "paths": 2, "further_tops_looked_at": 1}}, "forms": [{"form": "A", "Ti": {"neighbours_A": {"W": [2.75, 2.75, 2.75, 2.75, 2.75, 2.75, 2.76, 2.77, 3.16, 3.16, 3.16, 3.16, 3.16, 3.17]}, "next_atom_beyond_those_A": 4.48, "Voronoi_volume_A3": 16.0, "from_the_nearest_W_site_A": 0.0, "Bader_charge_e": 1.28}, "emptiest_W_site_before_it_was_emptied": {"neighbours_A": {"W": [2.74, 2.74, 2.74, 2.74, 2.74, 2.74, 2.74, 2.74, 3.17, 3.17, 3.17, 3.17, 3.17, 3.17]}, "next_atom_beyond_those_A": 4.48, "Voronoi_volume_A3": 15.9}, "nearest_atom_to_that_site_now_A": 2.71, "Ti_to_that_A": 5.25, "over_the_lowest_form_eV": {"r²SCAN": 0.0}}, {"form": "B", "Ti": {"neighbours_A": {"W": [2.75, 2.75, 2.75, 2.75, 2.76, 2.76, 2.76, 2.76, 3.15, 3.15, 3.15, 3.15, 3.16, 3.17]}, "next_atom_beyond_those_A": 4.47, "Voronoi_volume_A3": 16.0, "from_the_nearest_W_site_A": 0.01, "Bader_charge_e": 1.29}, "emptiest_W_site_before_it_was_emptied": {"neighbours_A": {"W": [2.74, 2.74, 2.74, 2.74, 2.74, 2.74, 2.74, 2.74, 3.17, 3.17, 3.17, 3.17, 3.17, 3.17]}, "next_atom_beyond_those_A": 4.48, "Voronoi_volume_A3": 15.9}, "nearest_atom_to_that_site_now_A": 2.71, "Ti_to_that_A": 4.47, "over_the_lowest_form_eV": {"r²SCAN": 0.03}}, {"form": "C", "Ti": {"neighbours_A": {"W": [2.75, 2.75, 2.75, 2.75, 2.75, 2.75, 2.75, 2.79, 3.16, 3.16, 3.16, 3.16, 3.16, 3.16]}, "next_atom_beyond_those_A": 4.48, "Voronoi_volume_A3": 16.0, "from_the_nearest_W_site_A": 0.0, "Bader_charge_e": 1.28}, "emptiest_W_site_before_it_was_emptied": {"neighbours_A": {"W": [2.74, 2.74, 2.74, 2.74, 2.74, 2.74, 2.74, 2.74, 3.17, 3.17, 3.17, 3.17, 3.17, 3.17]}, "next_atom_beyond_those_A": 4.48, "Voronoi_volume_A3": 15.9}, "nearest_atom_to_that_site_now_A": 2.7, "Ti_to_that_A": 5.49, "over_the_lowest_form_eV": {"r²SCAN": 0.1}}, {"form": "D", "Ti": {"neighbours_A": {"W": [2.73, 2.73, 2.73, 2.77, 2.77, 2.78, 2.85, 3.09, 3.09, 3.09, 3.21, 3.21, 3.21]}, "next_atom_beyond_those_A": 4.37, "Voronoi_volume_A3": 17.8, "from_the_nearest_W_site_A": 0.1, "Bader_charge_e": 1.31}, "emptiest_W_site_before_it_was_emptied": {"neighbours_A": {"W": [2.74, 2.74, 2.74, 2.74, 2.74, 2.74, 2.74, 2.74, 3.17, 3.17, 3.17, 3.17, 3.17, 3.17]}, "next_atom_beyond_those_A": 4.48, "Voronoi_volume_A3": 15.9}, "nearest_atom_to_that_site_now_A": 2.64, "Ti_to_that_A": 2.64, "over_the_lowest_form_eV": {"r²SCAN": 0.11}}], "lowest_form_over_the_lowest_state_of_Ti_here_eV": {"r²SCAN": 3.6, "PBEsol": 3.44, "RPBE": 3.23}, "main_hops": [{"hop": 1, "between_forms": ["D", "D"], "atoms_that_move_A": [["Ti", 2.54]], "Ti_at_the_top": {"neighbours_A": {"W": [2.69, 2.69, 2.69, 2.69, 2.69, 2.69]}, "next_atom_beyond_those_A": 3.4, "Voronoi_volume_A3": 19.8, "Bader_charge_e": 1.25}, "top_over_its_two_ends_eV": {"r²SCAN": [1.26, 1.26]}, "top_over_the_lowest_form_eV": {"r²SCAN": 1.38}}, {"hop": 2, "between_forms": ["D", "B"], "atoms_that_move_A": [["W", 2.67]], "W_at_the_top": {"neighbours_A": {"W": [2.67, 2.67, 2.67, 2.69, 2.7, 2.7]}, "next_atom_beyond_those_A": 3.26, "Voronoi_volume_A3": 19.5, "Bader_charge_e": 0.07}, "top_over_its_two_ends_eV": {"r²SCAN": [1.85, 1.93]}, "top_over_the_lowest_form_eV": {"r²SCAN": 1.97}}], "lowest_route_in_any_direction": {"hops_in_a_repeat": 7, "repeat_A": 2.74, "highest_hop": 2, "migration_barrier_eV": {"r²SCAN": 1.97, "PBEsol": 1.85, "RPBE": 1.75}}}, {"defect": "Ti as an interstitial, or on a site beside an interstitial W atom", "not_calculated": "The learned potential put this defect's forms, and any routes that it found, over 1 eV above another's."}], "at_the_interface": [{"defect": "Ti on a site", "searched": {"PET-MAD": {"starts": 15, "forms": 3}, "r²SCAN": {"forms": 2}}, "forms": [{"form": "A", "Ti": {"height_A": -0.96, "neighbours_A": {"N": [1.98]}, "next_atom_beyond_those_A": 2.72, "Voronoi_volume_A3": 15.2, "from_the_nearest_W_site_A": 0.02, "Bader_charge_e": 1.29}, "over_the_lowest_form_eV": {"r²SCAN": 0.0}}, {"form": "B", "Ti": {"height_A": -4.1, "neighbours_A": {"W": [2.75, 2.75, 2.75, 2.75, 2.77, 2.77, 2.77, 2.77, 3.1, 3.15, 3.16, 3.16, 3.16, 3.16]}, "next_atom_beyond_those_A": 4.44, "Voronoi_volume_A3": 16.0, "from_the_nearest_W_site_A": 0.0, "Bader_charge_e": 1.31}, "over_the_lowest_form_eV": {"r²SCAN": 0.07}}], "lowest_form_over_the_lowest_state_of_Ti_here_eV": {"r²SCAN": 0.0, "PBEsol": 0.0, "RPBE": 0.0}}, {"defect": "Ti in place of W, with one W vacancy", "searched": {"PET-MAD": {"starts": 78, "forms": 48, "paths": 144}, "r²SCAN": {"forms": 13, "paths": 10, "further_tops_looked_at": 7}}, "forms": [{"form": "A", "Ti": {"height_A": -0.95, "neighbours_A": {"N": [1.96]}, "next_atom_beyond_those_A": 2.72, "Voronoi_volume_A3": 15.4, "from_the_nearest_W_site_A": 0.03, "Bader_charge_e": 1.34}, "emptiest_W_site_before_it_was_emptied": {"height_A": -0.98, "neighbours_A": {"N": [2.02]}, "next_atom_beyond_those_A": 2.69, "Voronoi_volume_A3": 15.2}, "nearest_atom_to_that_site_now_A": 2.01, "Ti_to_that_A": 4.48, "over_the_lowest_form_eV": {"r²SCAN": 0.0}}, {"form": "B", "Ti": {"height_A": -0.96, "neighbours_A": {"N": [1.97]}, "next_atom_beyond_those_A": 2.72, "Voronoi_volume_A3": 15.2, "from_the_nearest_W_site_A": 0.02, "Bader_charge_e": 1.3}, "emptiest_W_site_before_it_was_emptied": {"height_A": -0.98, "neighbours_A": {"N": [2.02]}, "next_atom_beyond_those_A": 2.69, "Voronoi_volume_A3": 15.2}, "nearest_atom_to_that_site_now_A": 2.01, "Ti_to_that_A": 6.34, "over_the_lowest_form_eV": {"r²SCAN": 0.08}}, {"form": "C", "Ti": {"height_A": -2.42, "neighbours_A": {"W": [2.71, 2.71, 2.73, 2.75, 2.79, 2.79, 2.86, 3.09, 3.1, 3.21, 3.21, 3.23], "Ti": [3.35]}, "next_atom_beyond_those_A": 4.08, "Voronoi_volume_A3": 17.9, "from_the_nearest_W_site_A": 0.09, "Bader_charge_e": 1.28}, "emptiest_W_site_before_it_was_emptied": {"height_A": -0.98, "neighbours_A": {"N": [2.02]}, "next_atom_beyond_those_A": 2.69, "Voronoi_volume_A3": 15.2}, "nearest_atom_to_that_site_now_A": 2.01, "Ti_to_that_A": 2.6, "over_the_lowest_form_eV": {"r²SCAN": 0.53}}, {"form": "D", "Ti": {"height_A": -2.49, "neighbours_A": {"W": [2.69, 2.69, 2.71, 2.71, 2.76, 2.77, 2.77, 2.77, 3.16, 3.16, 3.17, 3.17, 3.17], "Ti": [3.41]}, "next_atom_beyond_those_A": 4.15, "Voronoi_volume_A3": 15.9, "from_the_nearest_W_site_A": 0.01, "Bader_charge_e": 1.25}, "emptiest_W_site_before_it_was_emptied": {"height_A": -0.98, "neighbours_A": {"N": [2.02]}, "next_atom_beyond_those_A": 2.69, "Voronoi_volume_A3": 15.2}, "nearest_atom_to_that_site_now_A": 2.01, "Ti_to_that_A": 5.23, "over_the_lowest_form_eV": {"r²SCAN": 0.57}}, {"form": "E", "Ti": {"height_A": -1.02, "neighbours_A": {"N": [2.0]}, "next_atom_beyond_those_A": 2.7, "Voronoi_volume_A3": 17.2, "from_the_nearest_W_site_A": 0.19, "Bader_charge_e": 1.32}, "emptiest_W_site_before_it_was_emptied": {"height_A": -2.48, "neighbours_A": {"W": [2.69, 2.69, 2.69, 2.7, 2.77, 2.77, 2.77, 2.77, 3.17, 3.17, 3.17, 3.17, 3.19], "Ti": [3.4]}, "next_atom_beyond_those_A": 4.17, "Voronoi_volume_A3": 15.9}, "nearest_atom_to_that_site_now_A": 2.52, "Ti_to_that_A": 2.52, "over_the_lowest_form_eV": {"r²SCAN": 0.92}}, {"form": "F", "Ti": {"height_A": -2.45, "neighbours_A": {"W": [2.69, 2.69, 2.75, 2.75, 2.79, 2.79, 2.79, 2.79, 3.16, 3.16, 3.16, 3.16, 3.19], "Ti": [3.36]}, "next_atom_beyond_those_A": 4.11, "Voronoi_volume_A3": 16.2, "from_the_nearest_W_site_A": 0.03, "Bader_charge_e": 1.27}, "emptiest_W_site_before_it_was_emptied": {"height_A": -2.48, "neighbours_A": {"W": [2.69, 2.69, 2.69, 2.7, 2.77, 2.77, 2.77, 2.77, 3.17, 3.17, 3.17, 3.17, 3.19], "Ti": [3.4]}, "next_atom_beyond_those_A": 4.17, "Voronoi_volume_A3": 15.9}, "nearest_atom_to_that_site_now_A": 2.59, "Ti_to_that_A": 4.48, "over_the_lowest_form_eV": {"r²SCAN": 1.48}}], "lowest_form_over_the_lowest_state_of_Ti_here_eV": {"r²SCAN": 2.93, "PBEsol": 3.03, "RPBE": 2.64}, "main_hops": [{"hop": 1, "between_forms": ["C", "E"], "atoms_that_move_A": [["Ti", 2.43]], "Ti_at_the_top": {"height_A": -1.71, "neighbours_A": {"W": [2.63, 2.63, 2.72, 2.72, 2.73, 3.25], "Ti": [2.86], "N": [2.96]}, "next_atom_beyond_those_A": 3.37, "Voronoi_volume_A3": 19.1, "Bader_charge_e": 1.21}, "top_over_its_two_ends_eV": {"r²SCAN": [1.46, 1.08]}, "top_over_the_lowest_form_eV": {"r²SCAN": 1.99}}, {"hop": 2, "between_forms": ["one that isn't listed", "one that isn't listed"], "atoms_that_move_A": [["W", 2.58]], "W_at_the_top": {"height_A": -1.73, "neighbours_A": {"W": [2.62, 2.62, 2.67, 2.69, 2.69], "Ti": [2.88], "N": [3.0]}, "next_atom_beyond_those_A": 3.28, "Voronoi_volume_A3": 18.8, "Bader_charge_e": 0.03}, "top_over_the_lowest_form_eV": {"r²SCAN": 3.07}}, {"hop": 3, "between_forms": ["D", "one that isn't listed"], "atoms_that_move_A": [["W", 2.58]], "W_at_the_top": {"height_A": -1.73, "neighbours_A": {"W": [2.62, 2.62, 2.68, 2.69, 2.69], "Ti": [2.88], "N": [2.98]}, "next_atom_beyond_those_A": 3.29, "Voronoi_volume_A3": 18.8, "Bader_charge_e": 0.03}, "top_over_the_lowest_form_eV": {"r²SCAN": 3.1}}, {"hop": 4, "between_forms": ["one that isn't listed", "one that isn't listed"], "atoms_that_move_A": [["W", 2.59]], "W_at_the_top": {"height_A": -1.71, "neighbours_A": {"W": [2.61, 2.61, 2.68, 2.68, 2.68], "Ti": [2.87], "N": [2.96]}, "next_atom_beyond_those_A": 3.33, "Voronoi_volume_A3": 18.8, "Bader_charge_e": 0.04}, "top_over_the_lowest_form_eV": {"r²SCAN": 3.14}}, {"hop": 5, "between_forms": ["D", "F"], "atoms_that_move_A": [["W", 2.59]], "W_at_the_top": {"height_A": -1.71, "neighbours_A": {"W": [2.61, 2.61, 2.68, 2.68, 2.68], "Ti": [2.87], "N": [2.95]}, "next_atom_beyond_those_A": 3.33, "Voronoi_volume_A3": 18.7, "Bader_charge_e": 0.04}, "top_over_its_two_ends_eV": {"r²SCAN": [2.6, 1.69]}, "top_over_the_lowest_form_eV": {"r²SCAN": 3.17}}], "lowest_route_along_[010]": {"hops_in_a_repeat": 16, "repeat_A": {"[010]": 3.17, "[-100]": 3.17}, "highest_hop": 5, "migration_barrier_eV": {"r²SCAN": 3.17, "PBEsol": 2.88, "RPBE": 2.87}}, "lowest_route_along_[-100]": {"hops_in_a_repeat": 16, "repeat_A": {"[010]": 3.17, "[-100]": 3.17}, "highest_hop": 5, "migration_barrier_eV": {"r²SCAN": 3.17, "PBEsol": 2.88, "RPBE": 2.87}}}, {"defect": "Ti as an interstitial, or on a site beside an interstitial W atom", "not_calculated": "The learned potential put this defect's forms, and any routes that it found, over 1 eV above another's."}], "result": {"in the perfect crystal": {"carried_in_r²SCAN_by": "Ti in place of W, with one W vacancy", "activation_energy_eV": {"r²SCAN": 5.57, "PBEsol": 5.29, "RPBE": 4.98}}, "along [010]": {"carried_in_r²SCAN_by": "Ti in place of W, with one W vacancy", "activation_energy_eV": {"r²SCAN": 6.1, "PBEsol": 5.91, "RPBE": 5.51}}, "along [-100]": {"carried_in_r²SCAN_by": "Ti in place of W, with one W vacancy", "activation_energy_eV": {"r²SCAN": 6.1, "PBEsol": 5.91, "RPBE": 5.51}}, "segregation_energy_eV_negative_if_bound": {"r²SCAN": 0.03, "PBEsol": 0.12, "RPBE": 0.07}, "easiest_top_over_the_lowest_state_in_the_perfect_crystal_eV": {"r²SCAN": 6.13, "PBEsol": 6.03, "RPBE": 5.58}, "easiest_direction_less_the_perfect_crystal_eV": {"r²SCAN": 0.53, "PBEsol": 0.62, "RPBE": 0.53}, "agreement": "The methods agree on the sign. In r²SCAN, PBEsol and RPBE the activation energy is higher along the interface. They span 0.09 eV, or 15% of the largest.", "with_the_segregation_energy_counted": {"about": "That difference plus the segregation energy is the change in the activation energy of the flux of Ti, while it's dilute and in equilibrium with the perfect crystal. A strongly bound one soon fills its sites, and then gains less.", "easiest_direction_less_the_perfect_crystal_eV": {"r²SCAN": 0.56, "PBEsol": 0.74, "RPBE": 0.59}, "agreement": "The methods agree on the sign. In r²SCAN, PBEsol and RPBE that flux has a higher activation energy along the interface. They span 0.18 eV, or 24% of the largest."}, "log10_rates": {"about": "The common logarithm of (kT/h) exp(−E/kT), per second, with that activation energy as E. The prefactor is assumed, and entropies and correlation are left out, so it may be off by a few powers of ten.", "at_100_C": {"easiest direction": {"r²SCAN": -69.5, "PBEsol": -66.9, "RPBE": -61.5, "spread": 8.0}, "perfect crystal": {"r²SCAN": -62.3, "PBEsol": -58.6, "RPBE": -54.4, "spread": 7.9}}, "at_400_C": {"easiest direction": {"r²SCAN": -32.5, "PBEsol": -31.1, "RPBE": -28.1, "spread": 4.4}, "perfect crystal": {"r²SCAN": -28.6, "PBEsol": -26.5, "RPBE": -24.1, "spread": 4.5}}}}, "structures": {"of": "Ti in place of W, with one W vacancy, at the interface, relaxed in r²SCAN", "cell_A": [[6.3378, 6.3378, 0.0], [-6.3378, 6.3378, 0.0], [0.0, 0.0, 23.6875]], "interface_at_z_A": 11.84, "symbols": "Ti N Ti N Ti N Ti N Ti N Ti N Ti N Ti N W W W W W W W W Ti N Ti N Ti N Ti N Ti N Ti N Ti N Ti N Ti N Ti N Ti N Ti N Ti N Ti N Ti N Ti N Ti N Ti N Ti N Ti N Ti N Ti N Ti N Ti N W W W W W W W W W W W W W W W W W W W W W W W W W W W W W W W W W W W W W W W W W W W W W W W W W W W W W W W W W W W W W W Ti", "lowest_form_A": [[1.67, 4.66, 19.01], [0.1, 3.07, 18.94], [1.5, 1.67, 19.01], [3.07, 3.27, 18.94], [-1.5, 7.83, 19.01], [-3.07, 6.24, 18.94], [-1.67, 4.84, 19.01], [-0.1, 6.44, 18.94], [4.84, 7.83, 19.01], [3.27, 6.24, 18.94], [4.66, 4.84, 19.01], [6.24, 6.44, 18.94], [1.67, 11.0, 19.01], [0.1, 9.41, 18.94], [1.5, 8.01, 19.01], [3.07, 9.6, 18.94], [-4.54, 7.7, 21.98], [1.37, 4.97, 21.98], [-1.37, 4.54, 21.98], [-1.8, 8.14, 21.98], [-1.37, 10.87, 21.98], [4.54, 8.14, 21.98], [1.8, 7.7, 21.98], [1.37, 11.31, 21.98], [0.0, 3.16, 12.79], [1.58, 4.77, 12.85], [3.17, 3.19, 12.77], [1.58, 1.58, 12.87], [-3.16, 6.32, 12.79], [-1.57, 7.92, 12.85], [0.11, 6.45, 12.78], [-1.59, 4.75, 12.85], [1.58, 4.76, 14.83], [-0.0, 3.17, 14.87], [1.58, 1.58, 14.83], [3.17, 3.18, 14.86], [-1.58, 7.92, 14.83], [-3.16, 6.33, 14.86], [-1.58, 4.75, 14.83], [0.0, 6.35, 14.85], [-0.05, 3.21, 16.95], [1.55, 4.78, 16.96], [-3.12, 9.46, 16.96], [-4.72, 7.89, 16.96], [-3.21, 6.38, 16.95], [-1.62, 7.95, 16.97], [0.04, 6.3, 16.95], [-1.56, 4.72, 16.97], [3.09, 6.41, 12.77], [4.74, 7.92, 12.85], [6.32, 6.33, 12.77], [4.75, 4.76, 12.86], [0.08, 9.42, 12.77], [1.59, 11.07, 12.85], [3.05, 9.4, 12.78], [1.58, 7.92, 12.87], [4.74, 7.92, 14.83], [3.16, 6.34, 14.86], [4.76, 4.75, 14.82], [6.33, 6.34, 14.86], [1.58, 11.08, 14.83], [0.01, 9.49, 14.86], [1.57, 7.93, 14.92], [3.16, 9.5, 14.85], [3.14, 6.37, 16.95], [4.72, 7.95, 16.96], [0.04, 12.63, 16.96], [-1.56, 11.06, 16.96], [-0.05, 9.56, 16.96], [1.55, 11.12, 16.97], [3.21, 9.46, 16.95], [1.62, 7.89, 16.99], [3.14, 3.2, 23.52], [0.03, 3.14, 23.52], [-0.03, 6.37, 23.52], [-3.14, 6.3, 23.52], [-4.75, 7.92, 1.43], [1.58, 4.76, 1.42], [-1.58, 4.75, 1.43], [-1.59, 7.93, 1.42], [3.17, 3.17, 3.01], [-0.0, 3.17, 3.01], [-0.0, 6.34, 3.01], [-3.17, 6.34, 3.01], [-1.58, 4.75, 4.6], [-1.59, 7.92, 4.59], [-4.75, 7.92, 4.6], [1.58, 4.75, 4.59], [0.0, 6.34, 6.18], [-3.17, 6.33, 6.18], [3.17, 3.17, 6.18], [-0.0, 3.17, 6.18], [-1.59, 4.75, 7.79], [-1.58, 7.92, 7.75], [1.58, 1.58, 7.75], [1.58, 4.76, 7.75], [0.03, 6.37, 9.39], [-3.18, 6.34, 9.36], [3.17, 3.17, 9.36], [0.01, 3.16, 9.36], [-1.6, 7.92, 10.83], [1.58, 1.58, 10.86], [1.58, 4.74, 10.83], [6.3, 6.37, 23.52], [3.2, 6.31, 23.52], [3.14, 9.54, 23.52], [0.03, 9.47, 23.52], [-1.58, 11.08, 1.43], [4.75, 7.93, 1.42], [1.59, 7.92, 1.43], [1.58, 11.1, 1.42], [6.34, 6.34, 3.01], [3.17, 6.34, 3.01], [3.17, 9.51, 3.01], [-0.0, 9.51, 3.01], [1.58, 7.92, 4.61], [1.58, 11.09, 4.59], [-1.58, 11.09, 4.6], [4.75, 7.92, 4.59], [3.16, 9.51, 6.18], [0.0, 9.5, 6.19], [6.33, 6.34, 6.18], [3.16, 6.34, 6.19], [1.58, 7.92, 7.8], [1.58, 11.08, 7.75], [4.75, 4.75, 7.76], [4.74, 7.92, 7.75], [3.14, 9.48, 9.39], [0.01, 9.49, 9.4], [6.34, 6.34, 9.36], [3.16, 6.35, 9.4], [1.59, 11.11, 10.84], [4.75, 4.75, 10.86], [4.77, 7.93, 10.83], [-1.58, 4.75, 10.89]], "top_of_the_easiest_route_A": [[1.67, 4.66, 19.01], [0.1, 3.07, 18.94], [1.5, 1.67, 19.01], [3.07, 3.27, 18.94], [-1.5, 7.83, 19.01], [-3.07, 6.24, 18.94], [-1.67, 4.84, 19.01], [-0.1, 6.44, 18.94], [4.84, 7.83, 19.01], [3.27, 6.24, 18.94], [4.66, 4.84, 19.01], [6.24, 6.44, 18.94], [1.67, 11.0, 19.01], [0.1, 9.41, 18.94], [1.5, 8.01, 19.01], [3.07, 9.6, 18.94], [-4.54, 7.7, 21.98], [1.37, 4.97, 21.98], [-1.37, 4.54, 21.98], [-1.8, 8.14, 21.98], [-1.37, 10.87, 21.98], [4.54, 8.14, 21.98], [1.8, 7.7, 21.98], [1.37, 11.31, 21.98], [0.01, 3.13, 12.77], [1.58, 4.75, 12.87], [3.18, 3.16, 12.76], [1.59, 1.56, 12.85], [-3.24, 6.23, 12.73], [-1.58, 7.91, 12.88], [-0.02, 6.35, 12.78], [-1.56, 4.75, 12.88], [1.6, 4.74, 14.83], [0.01, 3.15, 14.86], [1.59, 1.56, 14.83], [3.18, 3.16, 14.86], [-1.58, 7.92, 14.82], [-3.17, 6.31, 14.85], [-1.57, 4.78, 14.85], [-0.0, 6.34, 14.87], [-0.03, 3.2, 16.95], [1.56, 4.78, 16.96], [-3.12, 9.46, 16.95], [-4.72, 7.89, 16.96], [-3.23, 6.37, 16.96], [-1.62, 7.95, 16.97], [0.05, 6.28, 16.96], [-1.55, 4.72, 16.97], [3.2, 6.33, 12.77], [4.76, 7.92, 12.84], [6.42, 6.26, 12.76], [4.78, 4.75, 12.85], [0.1, 9.58, 12.73], [1.58, 11.09, 12.86], [3.15, 9.52, 12.79], [1.59, 7.9, 12.88], [4.75, 7.92, 14.83], [3.19, 6.32, 14.86], [4.78, 4.74, 14.83], [6.34, 6.33, 14.84], [1.63, 11.04, 14.9], [0.03, 9.5, 14.85], [1.56, 7.9, 14.85], [3.17, 9.51, 14.87], [3.14, 6.37, 16.95], [4.73, 7.94, 16.96], [0.03, 12.64, 16.95], [-1.55, 11.06, 16.96], [-0.04, 9.57, 16.96], [1.56, 11.12, 16.98], [3.23, 9.45, 16.96], [1.62, 7.88, 16.97], [3.13, 3.2, 23.52], [0.03, 3.14, 23.52], [-0.04, 6.37, 23.52], [-3.14, 6.31, 23.52], [-4.76, 7.92, 1.43], [1.57, 4.77, 1.43], [-1.59, 4.75, 1.43], [-1.6, 7.94, 1.43], [3.16, 3.18, 3.01], [-0.01, 3.18, 3.01], [-0.01, 6.35, 3.01], [-3.18, 6.35, 3.01], [-1.6, 4.77, 4.6], [-1.6, 7.94, 4.59], [-4.77, 7.94, 4.59], [1.56, 4.77, 4.59], [-0.02, 6.36, 6.19], [-3.19, 6.35, 6.18], [3.15, 3.19, 6.18], [-0.03, 3.19, 6.19], [-1.65, 4.75, 7.79], [-1.61, 7.94, 7.74], [1.56, 1.6, 7.74], [1.56, 4.77, 7.73], [-3.18, 6.39, 9.36], [3.14, 3.2, 9.35], [-0.04, 3.18, 9.35], [-1.57, 4.74, 10.87], [-1.6, 7.94, 10.87], [1.57, 1.61, 10.84], [1.58, 4.75, 10.86], [6.3, 6.37, 23.52], [3.2, 6.31, 23.52], [3.13, 9.54, 23.52], [0.03, 9.48, 23.52], [-1.59, 11.09, 1.43], [4.74, 7.94, 1.43], [1.58, 7.92, 1.43], [1.57, 11.1, 1.43], [6.32, 6.35, 3.01], [3.16, 6.35, 3.01], [3.15, 9.52, 3.02], [-0.01, 9.51, 3.01], [1.57, 7.94, 4.6], [1.56, 11.11, 4.59], [-1.6, 11.1, 4.59], [4.73, 7.94, 4.6], [3.15, 9.52, 6.2], [-0.02, 9.52, 6.18], [6.31, 6.36, 6.19], [3.15, 6.36, 6.19], [1.59, 7.98, 7.79], [1.55, 11.12, 7.73], [4.73, 4.78, 7.74], [4.74, 7.93, 7.76], [2.38, 10.29, 10.14], [-0.06, 9.51, 9.36], [6.35, 6.32, 9.41], [3.15, 6.37, 9.35], [1.6, 7.91, 10.87], [4.72, 4.76, 10.84], [4.68, 7.99, 10.83], [-0.02, 6.35, 9.34]]}, "run_times": ["search for forms and paths on the learned potential PET-MAD, 19 runs (127 to 136 atoms): 2 to 1,640 s each on 8 vCPUs (AMD EPYC, AMD EPYC 9755, Intel Xeon).", "search for forms and paths on the learned potential PET-MAD, 2 runs (135 to 137 atoms): 942 to 3,039 s each on 16 vCPUs (AMD EPYC 9755).", "force constants on the learned potential PET-MAD, from which DFT's optimiser starts, 10 runs (135 to 136 atoms): 39 to 220 s each on 8 vCPUs (AMD EPYC 9755).", "r²SCAN relaxations of forms, paths and saddles in the DFT code, 15 runs (135 to 136 atoms): 16 to 133 s each on one H100.", "r²SCAN single point, with a search for lower electronic states, in the DFT code, 20 runs (127 to 136 atoms): 38 to 78 s each on one H100.", "PBEsol stresses of the perfect crystal, for its lattice, in the DFT code (1 atoms): 4 s on 16 vCPUs (AMD EPYC).", "PBEsol single point, with a search for lower electronic states, in the DFT code, 8 runs (127 to 136 atoms): 16 to 30 s each on one H100.", "RPBE stresses of the perfect crystal, for its lattice, in the DFT code (1 atoms): 5 s on 16 vCPUs (AMD EPYC).", "RPBE single point, with a search for lower electronic states, in the DFT code, 8 runs (127 to 136 atoms): 19 to 29 s each on one H100.", "r²SCAN single point, with a search for lower electronic states, in the DFT code, 2 runs (128 to 136 atoms): 710 to 835 s each on 16 vCPUs (AMD EPYC, Intel Xeon).", "PBEsol single point, with a search for lower electronic states, in the DFT code, 2 runs (128 to 136 atoms): 151 to 633 s each on 16 vCPUs (Intel Xeon).", "RPBE single point, with a search for lower electronic states, in the DFT code, 2 runs (128 to 136 atoms): 161 to 770 s each on 16 vCPUs (AMD EPYC 9755, Intel Xeon).", "r²SCAN relaxations of forms, paths and saddles in the DFT code, 5 runs (127 to 128 atoms): 358 to 1,644 s each on 8 vCPUs (AMD EPYC 9755)."]}